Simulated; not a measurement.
{"formula": "Rb2BiMoO4(PO4)", "space_group": "Ibca", "property": "lattice thermal conductivity", "of": {"temperature_K": 600}, "method": {"name": "the phonons' Boltzmann equation with three-phonon, four-phonon and isotope scattering, and wave-like tunnelling between branches, on forces from r²SCAN", "program": "The DFT code, phono3py 4.13 and FourPhonon 1.3, with our own scripts for the force constants", "known_error": "In our tests near 300 K, some in PBEsol, crystals that were too anharmonic for this method or had imaginary modes came out at 0.3 to 4 times the measured value."}, "notes": ["The crystal is taken as perfectly ordered, and any mixing of its elements on one kind of site, as in a solid solution, would usually lower the conductivity, and greatly if their masses differ widely.", "An element's sites are numbered in the order in which the structure lists them.", "Wavevectors q are in the reciprocal axes of the conventional cell.", "The vibrations are calculated without spin–orbit coupling, which can shift them with such heavy atoms.", "The remaining notes are on the crystal's structure and ground state.", "With spin–orbit coupling a gap in r²SCAN is usually too narrow, so it needn't be nearer the real one than the gap without."], "caution": "Some of these results are doubtful; see the notes after them.", "structure": {"cell": {"a": 7.096, "b": 12.512, "c": 20.505}, "sites": [["Rb", "16f", 0.0352, 0.0829, 0.1572], ["Bi", "8d", 0.25, 0.3313, 0], ["Mo", "8e", 0, 0.25, 0.3371], ["P", "8d", 0.25, 0.0728, 0], ["O", "16f", 0.0604, 0.1397, 0.7885], ["O", "16f", 0.0814, 0.15, 0.0101], ["O", "16f", 0.2012, 0.2175, 0.3859], ["O", "16f", 0.224, 0.0008, 0.5594]], "relaxed_in": "r²SCAN", "starting_structure": "a calculated one from the Materials Project"}, "values": {"conductivity_W_per_m_K": null}, "ground_state": {"method": "r²SCAN", "program": "dft", "energy_above_hull_meV_per_atom": 0, "magnetic_order": "none"}, "notes_on_the_results": {"notes": ["The conductivity isn't settled, since the calculation gives its phonons a mean width of 16.3% of their frequencies, counting none as over 100%, which is too wide for the method, whose limit is 8%. That width may be the method's error, since the crystal has stiff bonds, with phonons up to 1116 cm⁻¹, and where such bonds swing, as in a molecular ion, this method can overstate four-phonon scattering. Without four-phonon scattering, whose calculated rates are unsure once they are so high, the mean width would be 7.4%. The fitted force constants give no imaginary phonon.", "The solution itself came to 0.62 W/(m K), as a mean over directions. That and the figures below may be far off, and count as no values. In our tests, crystals that were too anharmonic mostly came out at 0.4 to 0.9 times their measured conductivities, but CuI at 4 times. The force constants were fitted to the forces in 36 randomly displaced supercells, with Born charges found by perturbation theory with r²SCAN.", "By direction, the solution came to 0.64 W/(m K) along a, 0.68 along b and 0.55 along c.", "The heat capacity is 2.15 MJ/(m³ K). In displacements as large as classical thermal motion's, the cubic forces are 20% of the harmonic ones. The strongest bonds set that figure, which says little of a loosely held atom. Over all the modes, most of which carry little heat, the phonons' widths are on average 16.3% of their frequencies, and would be 7.4% without four-phonon scattering. Four-phonon collisions make 37% of the scattering of those that carry the heat.", "Half of the heat is carried by phonons below 192 cm⁻¹, and nine tenths below 959, in a spectrum that reaches 1116 and whose widest gap runs from 613 to 752. Half is carried by free paths of over 0.63 nm, in modes that hold 3.7% of the heat capacity. Half is carried by phonons that are faster than 1.7 km/s, and half by those that live longer than 0.52 ps. These medians follow whichever modes still carry the heat, so more scattering can raise them.", "By frequency, in steps of 100 cm⁻¹ from zero, the shares of the heat are 45, 6, 8, 5, 7, 10, 3, 2, 3 and 7%, with 4% above 1000. By branch, counted from the lowest at each wavevector, the first 6 carry 15, 11, 4, 2, 2 and 1%, and the other 150 together 65%.", "These are the 8 modes with the largest shares of the heat on this mesh of 90 wavevectors, each with its number of equivalent wavevectors, its frequency, speed and lifetime, and their joint share: branch 3 at q = (0, 0, 1/3), ×2, 22 cm⁻¹, 3.9 km/s, 3.7 ps, 3.2%; branch 2 at q = (1/5, 0, 1/3), ×4, 22 cm⁻¹, 1.9 km/s, 2.9 ps, 2.2%; branch 1 at q = (1/5, 0, 1/3), ×4, 20 cm⁻¹, 2.2 km/s, 2.2 ps, 2.1%; branch 1 at q = (0, 0, 1/3), ×2, 7 cm⁻¹, 1.2 km/s, 24 ps, 2.0%; branch 2 at q = (0, 1/3, 1/3), ×4, 23 cm⁻¹, 2.5 km/s, 1.5 ps, 1.8%; branch 1 at q = (0, 1/3, 1/3), ×4, 20 cm⁻¹, 1.8 km/s, 2.7 ps, 1.7%; branch 2 at q = (1/5, 0, 0), ×2, 21 cm⁻¹, 2.1 km/s, 3.2 ps, 1.7%; branch 2 at q = (0, 0, 1/3), ×2, 7 cm⁻¹, 1.2 km/s, 19 ps, 1.7%. The modes nearest Γ also stand for the longer waves that the mesh misses, so their shares, and those of the lowest frequencies, depend on the mesh. The four-phonon rates are sampled at random, so the lifetime and share of a mode that is scattered mostly that way can be far off.", "It would be 26% higher without four-phonon scattering, the same with one isotope of each element, and the same by relaxation times. Tunnelling between modes gives 71% of it, or 0.44 W/(m K), which is left out of the shares of the heat above. Our own correction for the longest sound waves, which phono3py's mesh samples poorly, gives 2% of the conductivity. In grains of 100 nm, whose walls scatter every phonon, it is 0.62 W/(m K), or 100% as much. That includes 0.44 W/(m K) of tunnelling, which was calculated again with the walls' scattering added to the modes' widths. Of the heat in those grains, tunnelling aside, half is carried below 194 cm⁻¹ and nine tenths below 960, and the lowest three branches carry 28%. With tunnelling, the conductivity within such a grain is 0.63 W/(m K) along a, 0.68 along b and 0.54 along c. Tunnelling isn't calculated again for the mean values without four-phonon scattering and with one isotope of each element, but is held at 0.44 W/(m K).", "By the fitted force constants, the lowest optical mode at Γ is 31 cm⁻¹, moving the atoms mostly along b, with 59% of its kinetic energy on Rb, 20% on O (17% on O1) and 18% on Mo; and the lowest mode of the waves that double the cell, at the zone-boundary point q = (0, 0, 1), is 14 cm⁻¹, moving the atoms mostly along a, with 39% of its kinetic energy on Bi, 25% on Rb, 19% on O and 11% on Mo. Under 40 cm⁻¹ the fit can be off by tens of cm⁻¹, and can hide a weak instability. A mode can be low because its atoms are heavy, so these shares needn't show which atom is held most loosely.", "At 600 K its phonons are strongly damped. Heat then also shifts their frequencies, which is left out, and can change the value by a third or more. The widths and the four-phonon share may be too high, and the conductivity too low, since the crystal has stiff bonds, with phonons up to 1116 cm⁻¹, and where such bonds swing, as in a molecular ion, this method can overstate four-phonon scattering.", "A separate calculation of its harmonic spectrum, by frozen waves, found no imaginary mode at its own wavevectors.", "The remaining notes are on the crystal's structure and ground state.", "The ground state's band edges weren't searched for again with spin–orbit coupling, so its gap with that may be too wide.", "Without spin–orbit coupling, a wide gap in r²SCAN of an oxide of Bi is typically within about 10% of the measured edge of absorption."]}, "run_times": {"this_property": ["Drawing of randomly displaced supercells: 4 s on 4 vCPUs (Intel Xeon).", "r²SCAN single point, 40 runs: from 16 s (156 atoms, 1 k-point) to 2.0 min (260 atoms, 2 k-points) on 16 vCPUs, summing to 35 min.", "r²SCAN DFPT permittivity and Born charges with their ground state (52 atoms, 16 k-points, further k-points of its own for the field's response): 1.7 min on 16 vCPUs (Intel Xeon).", "phono3py and FourPhonon, phonon Boltzmann transport with three-phonon scattering and randomly sampled four-phonon processes, after a fit of force constants to given forces (52 atoms, 90 three-phonon q-points): 16 min on 16 vCPUs (Intel Xeon).", "Together these used 14 vCPU-hours."]}}